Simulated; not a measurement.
{"property": "capture of carriers at a defect's level", "host": "monoclinic ZrO₂", "formula": "ZrO2", "space_group": "P2_1/c", "defect": "an interstitial C", "symbol": "C_i", "level": "(-1/-2)", "method": "Every value is calculated by DFT, and not measured, in our plane-wave PAW DFT code. Each is under its method's name: the screened hybrid HSE06; DD-r²SCAN, which is r²SCAN with a share of 1/ε∞ = 0.206 of unscreened exact exchange; the middle-range hybrid HISS; or plain r²SCAN, whose gap is too narrow. The cell has 144 sites, on r²SCAN's lattice, with one mean-value k-point and smooth cutoffs centred on 510 eV (HSE06 and HISS) and 540 eV (DD-r²SCAN and r²SCAN). Each charge's start came from a search of many sites, shapes and spins in r²SCAN and HSE06. HSE06 relaxed those starts. To find two states that a downhill path joins, one charge's structure is then given the other charge and relaxed. Each method relaxed both states at those spins, and followed each along the line through the minima, with closed shells kept unpolarised. Lower electronic states were searched for at both minima's structures, and not at the other points. The points take a looser SCF tolerance than the default, which moved a test's energy by under 0.2 meV. Where the carrier leaves its orbital on the defect, the difference of the two curves is extended as a straight line. Levels have Kumagai and Oba's correction (Phys. Rev. B 89, 195205), and count from that method's own band edges. The ions beyond the cell are added, as a second vibration that a point charge displaces, to the relaxation energies, Huang–Rhys factors, light, barriers and cross-sections. Cross-sections follow Alkauskas, Yan and Van de Walle (Phys. Rev. B 90, 075202), on each method's anharmonic curves. All take HSE06's electron–phonon coupling with the bands within 26 meV of the edge, uncorrected for the cell's charge, and a point charge's Sommerfeld factor at HSE06's harmonic mean mass. That analysis is by our own code. There is no spin–orbit coupling, dispersion term, vibrational entropy or narrowing of the gap by vibrations.", "lab_check": {"result": "This kind missed most of the marks that were set before it was compared with measurements. Only its levels passed. The figures are HSE06's, mostly for Si, Ge and GaN, and no gate oxide or silicon nitride was checked.", "levels": "Passed in HSE06 and DD-r²SCAN, and missed in the other two. 55 of 57 were found, and missed by 0.13 eV on average (10% of the gap), and by up to 0.67. DD-r²SCAN's missed by 0.13, HISS's by 0.18 and r²SCAN's by 0.28. Differences within a host missed by 0.14 eV, which is 90% of their mean size, though those over 0.2 eV had the right sign in 93% of pairs. The only three in oxides (Ga₂O₃ and ZnO) were all about 0.4 eV too shallow (34 to 71% of their depth). HSE06's gaps of GaN and AlN are 8% too narrow, and the other hybrids' 5 to 16% too wide. Oxides' gaps may be further off.", "relaxation_energies": "Missed. 20 were too large by 0.17 eV on average (53% of the measured mean), as an offset and not a factor, and the other hybrids' were larger still. In GaN about 0.07 eV of that comes from how the measured ones are defined. Changes within a host were good to 28%, and those over 0.1 eV had the right sign in 96% of pairs. Ten phonon energies were 37% too low, largely as they leave out the ions beyond the cell.", "light": "Missed. All 16 energies were too low, by 0.45 eV on average (17%; DD-r²SCAN's missed by 12% and HISS's by 11%) and by up to 1.3 in ZnO, though changes over 0.2 eV within a host all had the right sign. Ten widths in GaN were within 11% on average, but their order was unreliable.", "cross_sections": "Missed badly. 30 of 44 got a value. The 16 that release under three times their relaxation energy were off by a median factor of 10, and by up to 10⁵. The other 14 were off by a median factor of about 6,000, and by up to 10¹⁰ or more, nearly all too low, as were all 7 at attractive centres.", "barriers": "Missed. The cross-sections' own had a value for only 11, which missed by 0.02 eV on average, or as much as their size. Of the 16 classical barriers on the curves, 8 were under 0.1 eV, and the rest were 0.12 to 2.3 eV. So a high barrier or a small cross-section here doesn't show that the real capture is slow."}, "known_error": "A random sample, of 69 levels of 25 defects, was repeated in HSE06 in a cell about twice as large, at one k-point. In gaps over 2 eV the levels moved by 0.3% of the gap on average, the relaxation energies by 1.5% of their mean and the barriers by 5% of theirs. In narrower gaps those were 1.3%, 7% and 27%, the last mostly in a few cases. Cross-sections typically moved under twofold, but at worst by over 10⁵ (in Ge). By the later, fuller set of those repeats, about one in nine distances between the minima, and one in seven Huang–Rhys factors, moved by 10% or more. Searching 26 crossings in all coordinates changed their barriers by about 20% of their mean, and lowered 5 by over 0.1 eV. In a small cell, VASP's HSE06 repeated 172 sums of the two relaxation energies to 0.3% of their mean in the wider gaps, and to 0.5% in the narrower. In one more it ended in another electronic state, and was 55% higher. A barrier that rests on an extended curve is rough. Searching 47 defects again, with three times the random moves, found a state that was over 0.1 eV lower at 5 of their 154 stable charges (3%), all in oxides.", "definitions": "Q is the mass-weighted distance along the straight line from the higher charge's minimum (x = 0) to the lower's (x = 1). A charge's relaxation energy is its energy at the other's structure above its own minimum. Its phonon energy is from the cell's curvature along Q about that minimum, and its Huang–Rhys factor counts the phonons in its relaxation. A barrier on the curves is the least classical energy at which the two states meet, with the carrier at its band's edge. Tunnelling or a crossing off the line can make a real activation energy far lower, and a repulsive centre's field adds to it. Marcus's is (released − λ)²/4λ, for the mean relaxation energy λ, where the two are within twofold. A capture is inverted if it releases more than the final charge's relaxation energy. Light's energies are vertical ones, between the level and that band's edge. They're given where they lie in the gap and both charges keep the carrier on the defect, and don't show that it glows. A width is at half height, for a Gaussian. It takes one vibration along the line for all those in the cell, and so is narrower than they would give wherever soft and stiff ones both take part. A cross-section is for direct capture by many phonons alone, into one final structure, and is the coefficient over √(3kT/m), with the density-of-states mass. It leaves out capture through excited or hydrogen-like states, other vibrations, Auger capture and light, so a real one can be far larger. The carrier is taken to be in its band, though many oxides trap holes by themselves. A host's atom between the sites, with an empty site beside it, has sometimes just swung aside by about 1 Å, with its bonds whole. A small v is a vacancy.", "notes_with_values_in_HSE06_unless_they_name_another_method": ["In this host HSE06 traps a hole with no defect, about 0.18 eV from its band's edge. So a defect binds one only by as much as its level is deeper than that."], "band_gap_eV": {"HSE06": 5.29, "DD-r²SCAN": 6.01, "HISS": 6.14, "r²SCAN": 4.15}, "level_above_valence_band_eV": {"HSE06": 3.21, "DD-r²SCAN": 3.65, "HISS": 3.87, "r²SCAN": 2.5}, "distance_between_the_minima_u½Å": {"HSE06": 2.26, "DD-r²SCAN": 2.27, "HISS": 2.3, "r²SCAN": 2.17}, "longest_move_of_an_atom_Å": {"HSE06": 0.27, "DD-r²SCAN": 0.27, "HISS": 0.27, "r²SCAN": 0.25}, "part_of_each_relaxation_energy_from_ions_beyond_the_cell_eV": 0.27, "states": [{"charge": -1, "net_spin_μB": 1, "structure_in_HSE06": "One O lies between the sites, with 1 C at 1.31 Å, 3 Zr at 2.16 to 2.55 Å and 5 O at 2.46 to 2.62 Å. One C lies on a 4-fold site of O, with 1 O at 1.31 Å and 4 Zr at 2.13 to 2.34 Å. Those two atoms are 1.31 Å apart.", "relaxation_energy_eV": {"HSE06": 1.08, "DD-r²SCAN": 1.11, "HISS": 1.17, "r²SCAN": 1.0}, "phonon_energy_meV": {"HSE06": 34, "DD-r²SCAN": 35, "HISS": 35, "r²SCAN": 34}, "Huang_Rhys_factor": {"HSE06": 27.0, "DD-r²SCAN": 27.0, "HISS": 29.0, "r²SCAN": 24.0}}, {"charge": -2, "net_spin_μB": 0, "structure_in_HSE06": "One O lies between the sites, with 1 C at 1.38 Å, 4 Zr at 2.17 to 2.87 Å and 5 O at 2.41 to 2.76 Å. One C lies on a 4-fold site of O, with 1 O at 1.38 Å and 4 Zr at 2.07 to 2.25 Å. Those two atoms are 1.38 Å apart.", "relaxation_energy_eV": {"HSE06": 1.11, "DD-r²SCAN": 1.14, "HISS": 1.2, "r²SCAN": 1.02}, "phonon_energy_meV": {"HSE06": 41, "DD-r²SCAN": 41, "HISS": 42, "r²SCAN": 40}, "Huang_Rhys_factor": {"HSE06": 24.0, "DD-r²SCAN": 24.0, "HISS": 25.0, "r²SCAN": 22.0}}], "electron_capture": {"reaction": "C_i(-1) + e⁻ → C_i(-2)", "centre": "repulsive", "energy_released_eV": {"HSE06": 2.08, "DD-r²SCAN": 2.36, "HISS": 2.27, "r²SCAN": 1.65}, "Marcus's_barrier_eV": {"HSE06": 0.22, "DD-r²SCAN": 0.34, "HISS": 0.25, "r²SCAN": 0.1}, "emitted_light_eV": {"HSE06": 0.97, "DD-r²SCAN": 1.23, "HISS": 1.07, "r²SCAN": 0.63}, "its_width_at_0_K_eV": {"HSE06": 0.53, "DD-r²SCAN": 0.54, "HISS": 0.55}, "absorbed_light_that_frees_the_carrier_eV": {"HSE06": 3.16, "DD-r²SCAN": 3.47, "HISS": 3.44, "r²SCAN": 2.65}, "doubts_on_the_cross_section": "With the coupling at C_i(-1) instead, HSE06 gives 5.1e-20 cm².", "direct_multiphonon_cross_section_at_300_K_cm²": {"HSE06": 9.5e-19, "DD-r²SCAN": 5e-20, "HISS": 4.3e-19, "r²SCAN": 1.6e-17}, "its_range_among_the_hybrids_in_decades": 1.3, "in_HSE06": {"coupling_eV_per_u½Å": 0.029, "coupling_taken_at": "C_i(-2)", "Sommerfeld_factor_at_300_K": 0.012, "coefficient_at_300_K_cm³_per_s": 6.3e-12, "cross_section_cm²": {"150 K": 8.3e-20, "450 K": 4.7e-18}, "its_activation_energy_near_300_K_eV": 0.1}}, "hole_capture": {"reaction": "C_i(-2) + h⁺ → C_i(-1)", "centre": "attractive", "energy_released_eV": {"HSE06": 3.21, "DD-r²SCAN": 3.65, "HISS": 3.87, "r²SCAN": 2.5}, "barrier_rests_on_an_extended_curve_in": "HSE06, DD-r²SCAN, HISS and r²SCAN", "Marcus's_barrier_eV": {"HSE06": 1.02, "DD-r²SCAN": 1.42, "HISS": 1.52, "r²SCAN": 0.56}, "emitted_light_eV": {"HSE06": 2.13, "DD-r²SCAN": 2.54, "HISS": 2.69, "r²SCAN": 1.51}, "its_width_at_0_K_eV": {"HSE06": 0.54, "DD-r²SCAN": 0.55, "HISS": 0.57, "r²SCAN": 0.52}, "absorbed_light_that_frees_the_carrier_eV": {"HSE06": 4.32, "DD-r²SCAN": 4.78, "HISS": 5.06, "r²SCAN": 3.52}, "doubts_on_the_cross_section": "An attractive centre often captures much faster through its hydrogen-like states.", "direct_multiphonon_cross_section_at_300_K_cm²": {"HSE06": 8.8e-24, "DD-r²SCAN": "under 1e-24", "HISS": "under 1e-24", "r²SCAN": 1.2e-19}, "in_HSE06": {"coupling_eV_per_u½Å": 0.01, "coupling_taken_at": "C_i(-1)", "Sommerfeld_factor_at_300_K": 26.0, "coefficient_at_300_K_cm³_per_s": 5.6e-17, "cross_section_cm²": {"150 K": 1.5e-24, "450 K": 1.1e-22}, "its_activation_energy_near_300_K_eV": 0.13}}, "agreement_between_methods": {"the_level_lies": {"in the gap's upper half": "HSE06, DD-r²SCAN, HISS and r²SCAN"}, "the_lower_barrier_on_the_curves_is": {"the electron's": "HSE06, DD-r²SCAN, HISS and r²SCAN"}, "the_electron's_capture_is": {"inverted": "HSE06, DD-r²SCAN, HISS and r²SCAN"}, "the_hole's_capture_is": {"inverted": "HSE06, DD-r²SCAN, HISS and r²SCAN"}, "range_of_λ_among_the_hybrids_as_percent_of_its_mean": 8}, "atoms_in_HSE06": {"orbital_that_takes_the_carrier": "By Löwdin's projections at x = 0.5 and one k-point, which can make like atoms differ, it has 35% on C1 (mostly p), 16% on O1 (mostly p), 15% on Zr4 (mostly d) and 8% on Zr1 (mostly d), and 1% on the half of the atoms that is furthest from the defect.", "bonds_and_near_distances_that_change_most_Å_from_-1_to_-2": ["O1–Zr4 2.554 → 2.267", "O1–Zr5 3.124 → 2.872", "Zr4–C1 2.335 → 2.219", "O1–Zr3 2.287 → 2.389", "Zr4–O10 2.045 → 2.125", "O4–Zr6 2.178 → 2.108"], "columns": "atom | place at x = 0, in Å from the defect's middle | move to x = 1, in Å | moments at x = 0 and 1, in μB | Bader charges likewise", "nearest_atoms": ["O1 | 0.52 0.32 -0.24 | -0.10 0.19 -0.15 | 0.22 0.00 | -1.22 -1.22", "C1 | -0.52 -0.32 0.24 | 0.01 0.02 -0.02 | 0.36 0.00 | -0.46 -0.86", "Zr1 | -2.08 -1.40 1.20 | 0.04 0.04 -0.08 | 0.06 0.00 | 2.65 2.59", "Zr2 | 0.18 1.25 1.69 | -0.02 -0.05 -0.04 | 0.04 0.00 | 2.61 2.58", "Zr3 | 0.64 -1.82 -1.04 | -0.02 0.03 0.03 | 0.02 0.00 | 2.64 2.63", "Zr4 | -1.67 0.79 -1.47 | 0.07 -0.03 0.06 | 0.13 0.00 | 2.65 2.58", "O2 | -0.10 -0.38 -2.51 | 0.03 -0.03 -0.05 | 0.01 0.00 | -1.39 -1.38", "O3 | 2.56 -0.94 -0.83 | -0.05 0.04 0.04 | 0.01 0.00 | -1.33 -1.33", "O4 | -1.02 2.34 -0.03 | -0.06 0.07 0.02 | 0.01 0.00 | -1.39 -1.38", "O5 | -2.90 -0.70 -0.68 | -0.07 0.01 -0.01 | 0.04 0.00 | -1.33 -1.33", "O6 | 1.87 1.92 -1.79 | 0.05 0.05 -0.04 | 0.01 0.00 | -1.33 -1.33", "O7 | 1.92 0.07 1.96 | 0.00 -0.01 -0.02 | 0.00 0.00 | -1.34 -1.35", "O8 | -0.95 -0.36 2.93 | -0.01 0.02 0.02 | 0.02 0.00 | -1.38 -1.38", "O9 | -0.95 -3.06 -0.02 | 0.01 0.02 -0.01 | 0.01 0.00 | -1.39 -1.39", "Zr5 | 0.61 3.35 -0.99 | -0.01 -0.03 0.01 | 0.00 0.00 | 2.73 2.73", "O10 | -3.36 1.90 -1.75 | 0.01 0.00 0.01 | 0.00 0.00 | -1.34 -1.34", "Zr6 | -2.06 3.81 1.20 | 0.00 0.00 0.02 | 0.00 0.00 | 2.73 2.73"]}, "curves_in_HSE06": {"columns": "x | Q in u½Å | the cell's energy in eV above its own minimum, of C_i(-1) | of C_i(-2). Brackets mark a point that the curve leaves out, as one charge's electrons are changing their state there or before it, and a dash one that wasn't obtained.", "points": ["-1.99 | -4.51 | 2.628 | (5.240)", "-1.47 | -3.33 | 1.408 | (3.847)", "-0.94 | -2.13 | 0.587 | 2.626", "-0.43 | -0.98 | 0.128 | 1.579", "0.00 | 0.00 | 0.000 | 0.840", "0.25 | 0.57 | 0.046 | 0.496", "0.50 | 1.13 | 0.191 | 0.231", "0.75 | 1.70 | 0.444 | 0.060", "1.00 | 2.26 | 0.813 | 0.000", "1.39 | 3.14 | 1.626 | 0.159", "1.74 | 3.94 | (2.625) | 0.620", "2.09 | 4.73 | – | 1.419", "2.44 | 5.53 | – | 2.620"]}, "host_crystal": {"primitive_cell_Å": ["5.1534 0.0000 -0.0098", "0.0000 5.2249 0.0000", "-0.8617 0.0000 5.2606"], "supercell_matrix": [[-1, -2, -1], [1, -2, 1], [-2, 1, 1]], "nearest_image_Å": 12.5, "means_over_directions_in_r²SCAN": {"optical_permittivity": 4.86, "static_permittivity": 20.1, "mean_longitudinal_optical_phonon_meV": 87}, "masses_of_one_band_and_valley_in_HSE06": {"electron": {"density_of_states": 3.1, "harmonic_mean": 1.4}, "hole": {"density_of_states": 3.3, "harmonic_mean": 2.6}}}, "notes_on_the_results": {"notes_with_values_in_HSE06_unless_they_name_another_method": ["This C_i(-1) lies 0.07 eV above the lowest that was found at that charge, and so is metastable. The level between the two charges' lowest states is at 3.28 eV from the valence band's edge.", "C_i(-1) is never the lowest charge (a negative U), by at least 0.35 eV: +2 and -2 are equal at 3.62 eV from the valence band's edge."]}, "run_times": ["HSE06 relaxation and search for lower electronic states in our DFT code, 4 runs (145 atoms): 23 to 30 s each on one H100.", "HSE06 in our DFT code: both charges' relaxations, the points of both curves, and the searches for lower electronic states (145 atoms): 176 s on one H100.", "HSE06 relaxation of the perfect supercell, and band edges in the primitive cell, in our DFT code (144 atoms): 16 s on one H200.", "HSE06 electron–phonon couplings with the band edges in our DFT code (145 atoms): 132 s on one H100.", "DD-r²SCAN in our DFT code: both charges' relaxations, the points of both curves, and the searches for lower electronic states (145 atoms): 225 s on one H100.", "DD-r²SCAN relaxation of the perfect supercell, and band edges in the primitive cell, in our DFT code (144 atoms): 24 s on one H200.", "HISS in our DFT code: both charges' relaxations, the points of both curves, and the searches for lower electronic states (145 atoms): 229 s on one H100.", "HISS relaxation of the perfect supercell, and band edges in the primitive cell, in our DFT code (144 atoms): 33 s on one H200.", "r²SCAN in our DFT code: both charges' relaxations, the points of both curves, and the searches for lower electronic states (145 atoms): 527 s on 32 vCPUs (AMD EPYC).", "r²SCAN relaxation of the perfect supercell, and band edges in the primitive cell, in our DFT code (144 atoms): 12 s on 32 vCPUs (AMD EPYC)."]}